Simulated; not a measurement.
{"formula": "GaBr", "space_group": "C2/m", "property": "orbital make-up of the electronic states", "method": {"name": "r²SCAN+rVV10, with Löwdin's projections of the states", "program": "our DFT code", "known_error": "In our tests on 61 crystals, our DFT code and VASP agreed within 0.05 eV on a centre and 1 point on a share nine times in ten, but another choice of orbitals often changes a share by 10 to 60% of itself, and typically moves a centre by 0.1 eV, or by 0.3 for an early metal's d and 0.7 for a metal's p."}, "notes": ["Our DFT code projects the states on free atoms' orbitals, made orthogonal by Löwdin's method, and our own script averages over energy, so counts and shares are approximate.", "A shell's centre is the mean energy of the middle 80% of its filled states, over all its element's atoms, and its marks are the means around their 10% and 90% points. Its count includes its share of the bonds, so a formally empty shell has one too.", "Energies are from the valence-band top, and states are counted down to −17 eV. A shell may have gaps between its marks, so its centre is a mean and needn't be a level. Weight in a distant band can pull a mark far out, and the centre too.", "The shares of the highest filled and the lowest empty state are means over any states that are degenerate with them. Those within 0.3 eV can differ, since a flatter band nearby can outweigh that state.", "The rest of the states lies in shells that aren't named, such as most elements' outer s, or in no orbital, as between the atoms.", "These states are calculated without spin–orbit coupling, which would split Br 4p."], "caution": "The crystal's structure or ground state is in some doubt; see the notes after the results.", "structure": {"cell": {"a": 8.763, "b": 4.589, "c": 6.761, "beta": 112.96}, "sites": [["Ga", "4i", 0.2016, 0, -0.0004], ["Br", "4i", 0.0893, 0, 0.296]], "relaxed_in": "r²SCAN+rVV10", "starting_structure": "a calculated one from the Open Quantum Materials Database"}, "values": {"filled_shells": {"Ga 4s": {"electrons_per_atom": 1.2, "centre_eV": -6.71, "lower_mark_eV": -9.8, "upper_mark_eV": -2.4}, "Ga 4p": {"electrons_per_atom": 1.7, "centre_eV": null, "lower_mark_eV": null, "upper_mark_eV": -1.2}, "Br 4p": {"electrons_per_atom": 5.3, "centre_eV": -3.99, "lower_mark_eV": -6.3, "upper_mark_eV": -2.6}}, "shares_within_0.3_eV_of_the_valence_band_top_percent": {"Ga 4p": 70, "Br 4p": 25, "Ga 4s": 3, "the rest": 2}, "shares_within_0.3_eV_of_the_conduction_band_bottom_percent": {"Ga 4p": 72, "Ga 4s": 7, "Br 4p": 4, "the rest": 17}, "shares_of_the_highest_filled_state_percent": {"Ga 4p": 71, "Br 4p": 28, "the rest": 1}, "shares_of_the_lowest_empty_state_percent": {"Ga 4p": 79, "Br 4p": 1, "the rest": 20}}, "ground_state": {"method": "r²SCAN+rVV10", "program": "our DFT code", "energy_above_hull_meV_per_atom": 29, "magnetic_order": "none"}, "notes_on_the_results": {"notes": ["Part of Ga 4p lies far down, among the s bands, which pull its lower mark down to −13.4 eV, and can pull its centre too, which comes out at −4.59 eV, so neither is given as a value.", "The remaining notes are on the crystal's structure and ground state.", "At its size, the gap in r²SCAN+rVV10 is typically 20 to 40% too narrow, by our tests, and can be under half the real one."]}, "run_times": {"this_property": ["Our DFT code, r²SCAN+rVV10 single point with density of states (4 atoms, 320 k-points, 1,764-point k-mesh for the density of states): 12 s on 16 vCPUs (Intel Xeon)."]}}